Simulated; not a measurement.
{"pair": "In–Bi", "atomic_numbers": [49, 83], "series": ["Short-range repulsion between In and another atom", "Short-range repulsion between Bi and another atom"], "about": "The energy of two neutral atoms as they're pushed together, over that of the separate atoms in the same method. It sets how an ion scatters and slows in plasma etching, sputtering and implantation. Each value is that of the lowest electronic state found with the nuclei at rest. A real collision can be too fast to stay in that state, and can eject electrons, and in a solid the neighbours change the last few eV.", "method": "All-electron calculations in PySCF, spin-unrestricted, with scalar relativity (spin-free X2C), Gaussian nuclei, density fitting and no spin–orbit coupling. The basis is Dyall's uncontracted all-electron triple-zeta one, to which we added even-tempered diffuse functions, and d and f functions in its gaps. It has no counterpoise correction. Of the functionals, r²SCAN is the main one, and only ωB97M-V has a term for dispersion.", "search": "At each distance r²SCAN searched the spins and the numbers of filled σ, π, δ and φ orbitals, in the like double-zeta basis, with real orbitals and the symmetry C2v. It moved one electron at a time, tried the neighbouring distances' configurations and orbitals, and tried opposite spins on the two atoms. The other methods ranked up to twelve of its configurations within 2 eV of its lowest, in that basis. Its own lowest few and each of theirs were then run in the triple-zeta basis, where each method gives its lowest. They all start from r²SCAN's orbitals, so they can miss a state that it puts higher or lacks, as where Hartree–Fock would part the two spins further, or slide into another of the same symmetry. No solution's stability was tested, so one may be a saddle point, and too high. For each free atom, up to eight within 2 eV were run in every method. A d-block atom was also run from every high-spin filling of its s and d orbitals, and of their hybrids. Under about 100 eV, Hartree–Fock then made a like search of its own for the pair, and gives the lower of its two results. MP2 and CCSD(T) weren't run on that search's states.", "correlated_methods": "CCSD(T) is unrestricted MP2 in the triple-zeta basis, plus the difference between CCSD(T) and MP2 in the double-zeta one, without its highest empty orbitals. For the pair it's the lowest over the configurations that are lowest in r²SCAN, ωB97M-V or MP2. A run with an amplitude over 0.6 has broken down, and isn't counted, for the pair or for an atom. CCSD(T) also needs the same Hartree–Fock determinant in both bases. So under 100 eV it isn't given where a jump in the difference between their MP2 correlation energies suggests otherwise, as at about 0.2% of points. MP2 and CCSD(T) correlate the outer 28 of the 132 electrons, and are given only at distances where a gap still lies between those and the rest. In MP2 tests of four heavy pairs that freeze shallow shells, that raised the repulsion by up to 4% at 20 to 110 eV, and by up to 16% at a few eV.", "formulas": "ZBL, Kr–C and Molière aren't calculations of this pair. They're the general screened Coulomb formulas that simulators of sputtering and implantation use, with the last two on Firsov's screening length, as in SDTrimSP's manual (Mutzke et al., report IPP 2019-02).", "numerical_checks": "A sample of 89 pairs was searched again, about twice as widely. Atoms with open d shells are the hardest to search, and there is one such atom in 39 of those pairs, and two in 14. Of the sample's 1845 distances, the second search was over 0.05 eV lower at 5 (at worst by 0.08 eV, for Mg–La at 2.2 Å, or 4% of its energy of 2.11 eV), and the first at 4 (at worst by 0.12 eV, for Br–Zr at 2 Å, or 7.1% of its energy of -1.67 eV). At 24 test geometries of 12 pairs, a much finer grid, exact integrals on the same density, and dropping fewer nearly dependent functions each moved r²SCAN's repulsion by at most 0.004 eV, and at most 0.7%.", "lab_check": "This sort of pair hasn't been checked against measurements, which we have only for pairs of noble gases. Pairs of noble gases missed our check against 26 curves of 14 pairs, which were fitted to the scattering of fast beams between 1954 and 1974, and mostly come from one review (Leonas, Sov. Phys. Usp. 15, 266 (1973)). At the middles of those curves, from 0.4 to 78 eV, r²SCAN's closest approach is off by a mean 5.4% (the mark was 5%, the signed mean is +3.7% and the worst 13%), CCSD(T)'s by 5.4% and the ZBL formula's by 9.7%. In its changes between pairs, of a mean 0.61 Å, r²SCAN is off by 21% (the mark was a third), with the right sign in 219 of the 222 over 0.1 Å.", "doubts": ["All the methods lack spin–orbit coupling, which is strong in Bi. In rough tests of six pairs with W, Pt, Pb or Bi (smeared r²SCAN without spin, in the double-zeta basis), it raised the repulsion by 8 to 48% at 2 to 5 eV, and moved it by up to 5% near 35 eV, and by at most 0.6% over 200 eV. So the last few eV are probably too low, and the free atom's spin needn't be the real one's."], "free_atoms_in_r²SCAN": {"In": {"spin": 1, "highest_filled_level_eV": -3.06}, "Bi": {"spin": 3, "highest_filled_level_eV": -5.56}}, "energies_eV": [{"distance_Å": 0.4, "r²SCAN": 8846.3, "LDA": 8822.3, "PBE0": 8840.2, "ωB97M-V": 8845.3, "Hartree–Fock": 8859.2, "ZBL": 9643.5, "Kr–C": 8315.4, "Molière": 10118.5}, {"distance_Å": 0.45, "r²SCAN": 6211.2, "LDA": 6190.9, "PBE0": 6206.5, "ωB97M-V": 6210.8, "Hartree–Fock": 6224.1, "ZBL": 6785.2, "Kr–C": 5771.6, "Molière": 7293.9}, {"distance_Å": 0.5, "r²SCAN": 4516.6, "LDA": 4498.8, "PBE0": 4513.0, "ωB97M-V": 4516.8, "Hartree–Fock": 4530.4, "ZBL": 4884.0, "Kr–C": 4097.6, "Molière": 5336.5}, {"distance_Å": 0.6, "r²SCAN": 2552.9, "LDA": 2538.7, "PBE0": 2550.9, "ωB97M-V": 2554.6, "Hartree–Fock": 2568.8, "ZBL": 2667.7, "Kr–C": 2178.3, "Molière": 2948.7}, {"distance_Å": 0.7, "r²SCAN": 1486.7, "LDA": 1475.1, "PBE0": 1485.2, "ωB97M-V": 1488.3, "Hartree–Fock": 1501.1, "ZBL": 1536.3, "Kr–C": 1221.1, "Molière": 1678.8}, {"distance_Å": 0.8, "r²SCAN": 895.7, "LDA": 887.0, "PBE0": 894.8, "ωB97M-V": 897.3, "Hartree–Fock": 906.5, "ZBL": 920.5, "Kr–C": 710.5, "Molière": 976.1}, {"distance_Å": 0.9, "r²SCAN": 561.6, "LDA": 554.6, "PBE0": 560.9, "ωB97M-V": 562.8, "Hartree–Fock": 570.0, "MP2": 563.9, "CCSD(T)": 565.4, "ZBL": 569.4, "Kr–C": 424.6, "Molière": 576.7}, {"distance_Å": 1.0, "r²SCAN": 357.5, "LDA": 351.4, "PBE0": 356.9, "ωB97M-V": 358.4, "Hartree–Fock": 365.9, "MP2": 358.1, "CCSD(T)": 360.0, "ZBL": 361.8, "Kr–C": 258.8, "Molière": 345.0}, {"distance_Å": 1.1, "r²SCAN": 228.2, "LDA": 223.4, "PBE0": 227.8, "ωB97M-V": 228.7, "Hartree–Fock": 234.5, "MP2": 228.1, "CCSD(T)": 229.7, "ZBL": 235.5, "Kr–C": 160.0, "Molière": 208.4}, {"distance_Å": 1.2, "r²SCAN": 146.4, "LDA": 142.5, "PBE0": 146.1, "ωB97M-V": 146.8, "Hartree–Fock": 151.2, "MP2": 145.9, "CCSD(T)": 147.1, "ZBL": 156.5, "Kr–C": 99.98, "Molière": 127.0}, {"distance_Å": 1.3, "r²SCAN": 94.55, "LDA": 91.35, "PBE0": 94.36, "ωB97M-V": 94.83, "Hartree–Fock": 98.54, "MP2": 93.76, "CCSD(T)": 94.85, "ZBL": 106.1, "Kr–C": 63.04, "Molière": 77.92}, {"distance_Å": 1.4, "r²SCAN": 61.44, "LDA": 58.72, "PBE0": 61.35, "ωB97M-V": 61.69, "Hartree–Fock": 64.95, "MP2": 60.56, "CCSD(T)": 61.54, "ZBL": 73.15, "Kr–C": 40.02, "Molière": 48.09}, {"distance_Å": 1.5, "r²SCAN": 40.06, "LDA": 37.69, "PBE0": 40.03, "ωB97M-V": 40.29, "Hartree–Fock": 43.29, "MP2": 39.19, "CCSD(T)": 40.07, "ZBL": 51.25, "Kr–C": 25.56, "Molière": 29.84}, {"distance_Å": 1.6, "r²SCAN": 26.09, "LDA": 23.97, "PBE0": 26.1, "ωB97M-V": 26.31, "Hartree–Fock": 29.15, "MP2": 25.27, "CCSD(T)": 26.08, "ZBL": 36.41, "Kr–C": 16.4, "Molière": 18.59}, {"distance_Å": 1.8, "r²SCAN": 10.72, "LDA": 8.957, "PBE0": 10.76, "ωB97M-V": 10.91, "Hartree–Fock": 13.54, "MP2": 10.05, "CCSD(T)": 10.72, "ZBL": 19.05, "Kr–C": 6.834, "Molière": 7.301}, {"distance_Å": 2.0, "r²SCAN": 3.9, "LDA": 2.375, "PBE0": 3.927, "ωB97M-V": 4.058, "Hartree–Fock": 6.423, "MP2": 3.368, "CCSD(T)": 3.895, "ZBL": 10.36, "Kr–C": 2.884, "Molière": 2.903}, {"distance_Å": 2.2, "r²SCAN": 0.902, "LDA": -0.394, "PBE0": 0.952, "ωB97M-V": 1.026, "Hartree–Fock": 2.675, "MP2": 0.54, "CCSD(T)": 0.934, "ZBL": 5.791, "Kr–C": 1.23, "Molière": 1.166}, {"distance_Å": 2.4, "r²SCAN": -0.687, "LDA": -1.578, "PBE0": -0.638, "ωB97M-V": -0.556, "Hartree–Fock": 0.943, "MP2": -0.561, "CCSD(T)": -0.453, "ZBL": 3.308, "Kr–C": 0.529, "Molière": 0.472}, {"distance_Å": 2.6, "r²SCAN": -1.289, "LDA": -2.084, "PBE0": -1.244, "ωB97M-V": -1.153, "Hartree–Fock": 0.164, "MP2": -1.083, "CCSD(T)": -1.058, "ZBL": 1.919, "Kr–C": 0.229, "Molière": 0.193}], "closest_approach": {"about": "The turning point of a head-on collision with that energy in the centre-of-mass frame, by interpolating each method's energies.", "values": [{"energy_eV": 1, "distance_Å": {"r²SCAN": 2.191, "LDA": 2.079, "PBE0": 2.196, "ωB97M-V": 2.202, "Hartree–Fock": 2.391, "MP2": 2.151, "CCSD(T)": 2.193, "ZBL": 2.845, "Kr–C": 2.249, "Molière": 2.234}, "formulas'_errors_in_%_of_r²SCAN's_distance": {"ZBL": 29.9, "Kr–C": 2.6, "Molière": 2.0}, "of_the_methods_but_Hartree–Fock": {"spread_in_%_of_r²SCAN's_distance": 5.6, "against_ZBL": "all stop the atoms closer together"}}, {"energy_eV": 3, "distance_Å": {"r²SCAN": 2.046, "LDA": 1.971, "PBE0": 2.048, "ωB97M-V": 2.054, "Hartree–Fock": 2.176, "MP2": 2.018, "CCSD(T)": 2.046, "ZBL": 2.435, "Kr–C": 1.991, "Molière": 1.993}, "formulas'_errors_in_%_of_r²SCAN's_distance": {"ZBL": 19.0, "Kr–C": -2.7, "Molière": -2.6}, "of_the_methods_but_Hartree–Fock": {"spread_in_%_of_r²SCAN's_distance": 4.1, "against_ZBL": "all stop the atoms closer together"}}, {"energy_eV": 10, "distance_Å": {"r²SCAN": 1.815, "LDA": 1.779, "PBE0": 1.816, "ωB97M-V": 1.819, "Hartree–Fock": 1.883, "MP2": 1.801, "CCSD(T)": 1.815, "ZBL": 2.012, "Kr–C": 1.713, "Molière": 1.732}, "formulas'_errors_in_%_of_r²SCAN's_distance": {"ZBL": 10.8, "Kr–C": -5.6, "Molière": -4.6}, "of_the_methods_but_Hartree–Fock": {"spread_in_%_of_r²SCAN's_distance": 2.2, "against_ZBL": "all stop the atoms closer together"}}, {"energy_eV": 30, "distance_Å": {"r²SCAN": 1.568, "LDA": 1.551, "PBE0": 1.568, "ωB97M-V": 1.569, "Hartree–Fock": 1.593, "MP2": 1.561, "CCSD(T)": 1.568, "ZBL": 1.658, "Kr–C": 1.464, "Molière": 1.499}, "formulas'_errors_in_%_of_r²SCAN's_distance": {"ZBL": 5.8, "Kr–C": -6.6, "Molière": -4.4}, "of_the_methods_but_Hartree–Fock": {"spread_in_%_of_r²SCAN's_distance": 1.2, "against_ZBL": "all stop the atoms closer together"}}, {"energy_eV": 100, "distance_Å": {"r²SCAN": 1.287, "LDA": 1.28, "PBE0": 1.287, "ωB97M-V": 1.288, "Hartree–Fock": 1.297, "MP2": 1.285, "CCSD(T)": 1.288, "ZBL": 1.316, "Kr–C": 1.2, "Molière": 1.249}, "formulas'_errors_in_%_of_r²SCAN's_distance": {"ZBL": 2.2, "Kr–C": -6.8, "Molière": -3.0}, "of_the_methods_but_Hartree–Fock": {"spread_in_%_of_r²SCAN's_distance": 0.6, "against_ZBL": "all stop the atoms closer together"}}, {"energy_eV": 300, "distance_Å": {"r²SCAN": 1.039, "LDA": 1.035, "PBE0": 1.039, "ωB97M-V": 1.04, "Hartree–Fock": 1.045, "MP2": 1.039, "CCSD(T)": 1.041, "ZBL": 1.043, "Kr–C": 0.97, "Molière": 1.028}, "formulas'_errors_in_%_of_r²SCAN's_distance": {"ZBL": 0.4, "Kr–C": -6.7, "Molière": -1.1}, "of_the_methods_but_Hartree–Fock": {"spread_in_%_of_r²SCAN's_distance": 0.5, "against_ZBL": "all stop the atoms closer together"}}, {"energy_eV": 1000, "distance_Å": {"r²SCAN": 0.778, "LDA": 0.776, "PBE0": 0.777, "ωB97M-V": 0.778, "Hartree–Fock": 0.78, "ZBL": 0.783, "Kr–C": 0.736, "Molière": 0.795}, "formulas'_errors_in_%_of_r²SCAN's_distance": {"ZBL": 0.7, "Kr–C": -5.3, "Molière": 2.3}, "of_the_methods_but_Hartree–Fock": {"spread_in_%_of_r²SCAN's_distance": 0.3, "against_ZBL": "all stop the atoms closer together"}}, {"energy_eV": 3000, "distance_Å": {"r²SCAN": 0.571, "LDA": 0.57, "PBE0": 0.571, "ωB97M-V": 0.571, "Hartree–Fock": 0.572, "ZBL": 0.58, "Kr–C": 0.548, "Molière": 0.597}, "formulas'_errors_in_%_of_r²SCAN's_distance": {"ZBL": 1.6, "Kr–C": -4.0, "Molière": 4.6}, "of_the_methods_but_Hartree–Fock": {"spread_in_%_of_r²SCAN's_distance": 0.2, "against_ZBL": "all stop the atoms closer together"}}]}, "momentum_transfer_cross_section": {"about": "The classical scattering integral of 1 − cos θ over the impact area, at that energy in the centre-of-mass frame, by our own quadrature. A calculated curve counts only where it's positive, so the pair's attraction is left out. The nuclear stopping is the energy that the moving atom loses to one at rest, integrated over the impact area, and so is that area times half its loss in a head-on collision. It's for the elements' mean masses, and leaves out electronic stopping.", "values": [{"energy_eV": 100, "area_Å²": {"r²SCAN": 5.89, "LDA": 5.82, "PBE0": 5.88, "ωB97M-V": 5.89, "Hartree–Fock": 5.97, "MP2": 5.87, "CCSD(T)": 5.89, "ZBL": 6.23, "Kr–C": 5.09, "Molière": 5.45}, "formulas'_errors_in_%_of_r²SCAN's_area": {"ZBL": 5.8, "Kr–C": -13.5, "Molière": -7.5}, "nuclear_stopping": {"In on Bi": {"energy_in_the_laboratory_eV": 155, "eV_Å²": {"r²SCAN": 418.0, "ZBL": 442.0}}, "Bi on In": {"energy_in_the_laboratory_eV": 282, "eV_Å²": {"r²SCAN": 760.0, "ZBL": 804.0}}}}, {"energy_eV": 300, "area_Å²": {"r²SCAN": 3.93, "LDA": 3.9, "PBE0": 3.92, "ωB97M-V": 3.93, "Hartree–Fock": 3.96, "MP2": 3.93, "CCSD(T)": 3.94, "ZBL": 3.98, "Kr–C": 3.41, "Molière": 3.77}, "formulas'_errors_in_%_of_r²SCAN's_area": {"ZBL": 1.3, "Kr–C": -13.3, "Molière": -4.0}, "nuclear_stopping": {"In on Bi": {"energy_in_the_laboratory_eV": 465, "eV_Å²": {"r²SCAN": 835.0, "ZBL": 846.0}}, "Bi on In": {"energy_in_the_laboratory_eV": 846, "eV_Å²": {"r²SCAN": 1520.0, "ZBL": 1540.0}}}}, {"energy_eV": 1000, "area_Å²": {"r²SCAN": 2.3, "LDA": 2.28, "PBE0": 2.29, "ωB97M-V": 2.3, "Hartree–Fock": 2.31, "ZBL": 2.3, "Kr–C": 2.03, "Molière": 2.34}, "formulas'_errors_in_%_of_r²SCAN's_area": {"ZBL": 0.4, "Kr–C": -11.6, "Molière": 1.8}, "nuclear_stopping": {"In on Bi": {"energy_in_the_laboratory_eV": 1549, "eV_Å²": {"r²SCAN": 1630.0, "ZBL": 1630.0}}, "Bi on In": {"energy_in_the_laboratory_eV": 2820, "eV_Å²": {"r²SCAN": 2960.0, "ZBL": 2980.0}}}}, {"energy_eV": 3000, "area_Å²": {"r²SCAN": 1.28, "LDA": 1.28, "PBE0": 1.28, "ωB97M-V": 1.28, "Hartree–Fock": 1.29, "ZBL": 1.31, "Kr–C": 1.16, "Molière": 1.38}, "formulas'_errors_in_%_of_r²SCAN's_area": {"ZBL": 1.8, "Kr–C": -9.3, "Molière": 7.4}, "nuclear_stopping": {"In on Bi": {"energy_in_the_laboratory_eV": 4648, "eV_Å²": {"r²SCAN": 2730.0, "ZBL": 2780.0}}, "Bi on In": {"energy_in_the_laboratory_eV": 8460, "eV_Å²": {"r²SCAN": 4970.0, "ZBL": 5060.0}}}}]}, "electronic_states": {"about": "In r²SCAN. The screening is the energy as a share of the bare nuclei's repulsion. The spin is the excess of electrons with one spin over those with the other, or 2S. Where S² is well over S(S + 1), the determinant mixes several spin states, and its spin needn't be the true ground state's. Other methods' spins are given where their lowest configuration's differs. A dipole is positive if the second atom's end is. The next configuration's energy is over the lowest's, and is given only where one that was run lies within 1 eV. It has to differ in its numbers of σ, π, δ or φ electrons, or of doubly filled orbitals.", "values": [{"distance_Å": 0.4, "screening": 0.0604, "electrons": "46 σ, 54 π, 24 δ, 8 φ", "spin": 2, "S²": 2.0, "highest_filled_level_eV": -4.18, "dipole_D": -1.39, "next_configuration_eV": 0.08, "starts_tried": 20}, {"distance_Å": 0.45, "screening": 0.0477, "electrons": "46 σ, 52 π, 26 δ, 8 φ", "spin": 0, "S²": 1.0, "highest_filled_level_eV": -3.49, "dipole_D": 3.65, "spin_in_other_methods": {"LDA": 2, "PBE0": 2, "ωB97M-V": 2, "Hartree–Fock": 2}, "next_configuration_eV": 0.09, "starts_tried": 19}, {"distance_Å": 0.5, "screening": 0.0386, "electrons": "46 σ, 52 π, 26 δ, 8 φ", "spin": 0, "S²": 1.0, "highest_filled_level_eV": -3.81, "dipole_D": 3.23, "spin_in_other_methods": {"LDA": 2, "PBE0": 2, "ωB97M-V": 2, "Hartree–Fock": 2}, "next_configuration_eV": 0.55, "starts_tried": 20}, {"distance_Å": 0.6, "screening": 0.0262, "electrons": "46 σ, 54 π, 25 δ, 7 φ", "spin": 4, "S²": 6.01, "highest_filled_level_eV": -3.95, "dipole_D": 1.4, "spin_in_other_methods": {"Hartree–Fock": 6}, "starts_tried": 31}, {"distance_Å": 0.7, "screening": 0.0178, "electrons": "46 σ, 56 π, 26 δ, 4 φ", "spin": 2, "S²": 2.01, "highest_filled_level_eV": -2.69, "dipole_D": 0.56, "next_configuration_eV": 0.38, "starts_tried": 23}, {"distance_Å": 0.8, "screening": 0.0122, "electrons": "47 σ, 56 π, 25 δ, 4 φ", "spin": 2, "S²": 2.01, "highest_filled_level_eV": -1.72, "dipole_D": 1.44, "next_configuration_eV": 0.3, "starts_tried": 21}, {"distance_Å": 0.9, "screening": 0.00863, "electrons": "48 σ, 56 π, 24 δ, 4 φ", "spin": 2, "S²": 2.0, "highest_filled_level_eV": -1.83, "dipole_D": -1.86, "spin_in_other_methods": {"LDA": 0}, "next_configuration_eV": 0.56, "starts_tried": 15}, {"distance_Å": 1.0, "screening": 0.0061, "electrons": "48 σ, 56 π, 24 δ, 4 φ", "spin": 0, "S²": 0.0, "highest_filled_level_eV": -3.21, "dipole_D": -0.95, "starts_tried": 8}, {"distance_Å": 1.1, "screening": 0.00429, "electrons": "48 σ, 56 π, 24 δ, 4 φ", "spin": 0, "S²": 0.0, "highest_filled_level_eV": -5.78, "dipole_D": 0.07, "starts_tried": 6}, {"distance_Å": 1.2, "screening": 0.003, "electrons": "48 σ, 56 π, 24 δ, 4 φ", "spin": 0, "S²": 0.0, "highest_filled_level_eV": -6.86, "dipole_D": 0.17, "starts_tried": 5}, {"distance_Å": 1.3, "screening": 0.0021, "electrons": "48 σ, 56 π, 24 δ, 4 φ", "spin": 0, "S²": 0.0, "highest_filled_level_eV": -6.66, "dipole_D": -0.01, "starts_tried": 5}, {"distance_Å": 1.4, "screening": 0.00147, "electrons": "48 σ, 56 π, 24 δ, 4 φ", "spin": 0, "S²": 0.0, "highest_filled_level_eV": -6.34, "dipole_D": -0.27, "starts_tried": 5}, {"distance_Å": 1.5, "screening": 0.00103, "electrons": "48 σ, 56 π, 24 δ, 4 φ", "spin": 0, "S²": 0.0, "highest_filled_level_eV": -6.1, "dipole_D": -0.54, "starts_tried": 7}, {"distance_Å": 1.6, "screening": 0.000713, "electrons": "48 σ, 56 π, 24 δ, 4 φ", "spin": 0, "S²": 0.0, "highest_filled_level_eV": -5.9, "dipole_D": -0.8, "starts_tried": 7}, {"distance_Å": 1.8, "screening": 0.00033, "electrons": "48 σ, 56 π, 24 δ, 4 φ", "spin": 0, "S²": 0.0, "highest_filled_level_eV": -5.58, "dipole_D": -1.28, "starts_tried": 7}, {"distance_Å": 2.0, "screening": 0.000133, "electrons": "48 σ, 56 π, 24 δ, 4 φ", "spin": 0, "S²": 0.0, "highest_filled_level_eV": -5.3, "dipole_D": -1.7, "spin_in_other_methods": {"Hartree–Fock": 2}, "next_configuration_eV": 0.56, "starts_tried": 7}, {"distance_Å": 2.2, "screening": 3.39e-05, "electrons": "49 σ, 55 π, 24 δ, 4 φ", "spin": 2, "S²": 2.01, "highest_filled_level_eV": -5.0, "dipole_D": -0.61, "spin_in_other_methods": {"LDA": 0, "MP2": 0, "CCSD(T)": 0}, "next_configuration_eV": 0.06, "starts_tried": 16}, {"distance_Å": 2.4, "screening": -2.81e-05, "electrons": "49 σ, 55 π, 24 δ, 4 φ", "spin": 2, "S²": 2.01, "highest_filled_level_eV": -4.75, "dipole_D": -1.01, "next_configuration_eV": 0.55, "starts_tried": 17}, {"distance_Å": 2.6, "screening": -5.72e-05, "electrons": "49 σ, 55 π, 24 δ, 4 φ", "spin": 2, "S²": 2.02, "highest_filled_level_eV": -4.5, "dipole_D": -1.47, "next_configuration_eV": 0.25, "starts_tried": 16}]}, "convergence_with_the_basis": [{"distance_Å": 0.6, "r²SCAN_eV": {"double_zeta": 2590.3, "triple_zeta": 2552.9, "quadruple_zeta": 2537.8}, "triple_over_quadruple_in_%": 0.6}, {"distance_Å": 1.0, "r²SCAN_eV": {"double_zeta": 364.7, "triple_zeta": 357.5, "quadruple_zeta": 355.9}, "triple_over_quadruple_in_%": 0.5}, {"distance_Å": 1.6, "r²SCAN_eV": {"double_zeta": 26.59, "triple_zeta": 26.09, "quadruple_zeta": 25.89}, "triple_over_quadruple_in_%": 0.8}, {"distance_Å": 2.0, "r²SCAN_eV": {"double_zeta": 3.987, "triple_zeta": 3.9, "quadruple_zeta": 3.821}, "triple_over_quadruple_in_%": 2.1}], "against_VASP": {"about": "How close VASP's PAW files can come. These are other runs than those above: r²SCAN without spin and with Fermi smearing of 0.3 eV, for the pair and its atoms, so that both codes treat spin and occupations alike. The values are free energies. VASP had its PBE-made files, a cubic box of 11 Å and the stated cutoff. Its error is against PySCF with all electrons, and includes those of its frozen cores, its overlapping spheres, its cutoff and its box, and that of PySCF's basis. The box's reached 3.5% in tests with Cs, at 3 eV. VASP's error is given as a percentage only where the all-electron repulsion is over 3 eV. A null is a run that didn't converge or finish, as VASP's may not where its spheres overlap far.", "values": [{"distance_Å": 1.1, "all_electrons_eV": 227.8, "VASP_eV": {"In and Bi at 400 eV": 75.83, "In_d and Bi_d at 400 eV": 93.98, "In_sv_GW and Bi_sv_GW at 900 eV": 220.7}, "error_in_%": {"In and Bi at 400 eV": -66.7, "In_d and Bi_d at 400 eV": -58.7, "In_sv_GW and Bi_sv_GW at 900 eV": -3.1}}, {"distance_Å": 1.2, "all_electrons_eV": 146.0, "VASP_eV": {"In and Bi at 400 eV": 60.87, "In_d and Bi_d at 400 eV": 69.4, "In_sv_GW and Bi_sv_GW at 900 eV": 141.7}, "error_in_%": {"In and Bi at 400 eV": -58.3, "In_d and Bi_d at 400 eV": -52.5, "In_sv_GW and Bi_sv_GW at 900 eV": -2.9}}, {"distance_Å": 1.3, "all_electrons_eV": 94.12, "VASP_eV": {"In and Bi at 400 eV": 47.99, "In_d and Bi_d at 400 eV": 53.26, "In_sv_GW and Bi_sv_GW at 900 eV": 93.05}, "error_in_%": {"In and Bi at 400 eV": -49.0, "In_d and Bi_d at 400 eV": -43.4, "In_sv_GW and Bi_sv_GW at 900 eV": -1.1}}, {"distance_Å": 1.4, "all_electrons_eV": 61.01, "VASP_eV": {"In and Bi at 400 eV": 37.03, "In_d and Bi_d at 400 eV": 41.07, "In_sv_GW and Bi_sv_GW at 900 eV": 61.38}, "error_in_%": {"In and Bi at 400 eV": -39.3, "In_d and Bi_d at 400 eV": -32.7, "In_sv_GW and Bi_sv_GW at 900 eV": 0.6}}, {"distance_Å": 1.5, "all_electrons_eV": 39.63, "VASP_eV": {"In and Bi at 400 eV": 27.8, "In_d and Bi_d at 400 eV": 30.82, "In_sv_GW and Bi_sv_GW at 900 eV": 40.13}, "error_in_%": {"In and Bi at 400 eV": -29.8, "In_d and Bi_d at 400 eV": -22.2, "In_sv_GW and Bi_sv_GW at 900 eV": 1.3}}, {"distance_Å": 1.6, "all_electrons_eV": 25.65, "VASP_eV": {"In and Bi at 400 eV": 20.14, "In_d and Bi_d at 400 eV": 22.14, "In_sv_GW and Bi_sv_GW at 900 eV": 25.9}, "error_in_%": {"In and Bi at 400 eV": -21.5, "In_d and Bi_d at 400 eV": -13.7, "In_sv_GW and Bi_sv_GW at 900 eV": 1.0}}, {"distance_Å": 1.8, "all_electrons_eV": 10.22, "VASP_eV": {"In and Bi at 400 eV": 9.109, "In_d and Bi_d at 400 eV": 9.907, "In_sv_GW and Bi_sv_GW at 900 eV": 10.27}, "error_in_%": {"In and Bi at 400 eV": -10.9, "In_d and Bi_d at 400 eV": -3.1, "In_sv_GW and Bi_sv_GW at 900 eV": 0.4}}, {"distance_Å": 2.0, "all_electrons_eV": 3.252, "VASP_eV": {"In and Bi at 400 eV": 2.955, "In_d and Bi_d at 400 eV": 3.278, "In_sv_GW and Bi_sv_GW at 900 eV": 3.242}, "error_in_%": {"In and Bi at 400 eV": -9.1, "In_d and Bi_d at 400 eV": 0.8, "In_sv_GW and Bi_sv_GW at 900 eV": -0.3}}, {"distance_Å": 2.2, "all_electrons_eV": 0.047, "VASP_eV": {"In and Bi at 400 eV": -0.062, "In_d and Bi_d at 400 eV": 0.055, "In_sv_GW and Bi_sv_GW at 900 eV": 0.035}}, {"distance_Å": 2.4, "all_electrons_eV": -1.397, "VASP_eV": {"In and Bi at 400 eV": -1.429, "In_d and Bi_d at 400 eV": -1.398, "In_sv_GW and Bi_sv_GW at 900 eV": -1.403}}]}, "run_times": ["a free atom's levels in PySCF, in r²SCAN and then Hartree–Fock, to choose its frozen core, 2 runs (1 atoms): 3 to 11 s each on 16 vCPUs (AMD EPYC, Intel Xeon).", "all-electron runs of a free atom in PySCF: a search of its configurations in r²SCAN, and then LDA, PBE0, ωB97M-V, Hartree–Fock, MP2 and CCSD(T), 2 runs (1 atoms): 30 to 89 s each on 16 vCPUs (AMD EPYC).", "all-electron runs of the pair at each distance in PySCF: a search of its configurations in r²SCAN, and then LDA, PBE0, ωB97M-V, Hartree–Fock, MP2 and CCSD(T) (2 atoms): 6,684 s on 32 vCPUs (AMD EPYC).", "a search of the pair's configurations, in all-electron Hartree–Fock in PySCF (2 atoms): 2,292 s on 32 vCPUs (AMD EPYC).", "all-electron r²SCAN single points without spin in PySCF, of the pair and its atoms (2 atoms): 414 s on 16 vCPUs (AMD EPYC)."]}